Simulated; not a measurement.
{"formula": "Y3In5O12", "space_group": "Ia-3d", "property": "orbital make-up of the electronic states", "method": {"name": "r²SCAN, with Löwdin's projections of the states", "program": "our DFT code", "known_error": "In our tests on 61 crystals, our DFT code and VASP agreed within 0.05 eV on a centre and 1 point on a share nine times in ten, but another choice of orbitals often changes a share by 10 to 60% of itself, and typically moves a centre by 0.1 eV, or by 0.3 for an early metal's d and 0.7 for a metal's p."}, "notes": ["Our DFT code projects the states on free atoms' orbitals, made orthogonal by Löwdin's method, and our own script averages over energy, so counts and shares are approximate.", "A shell's centre is the mean energy of the middle 80% of its filled states, over all its element's atoms, and its marks are the means around their 10% and 90% points. Its count includes its share of the bonds, so a formally empty shell has one too.", "What a shell has below the lowest energy that is counted, as in the 2s bands of N, O and F, is left out, so its count can be short.", "Energies are from the valence-band top, and states are counted down to −12 eV, or −17 for In 5s. A shell may have gaps between its marks, so its centre is a mean and needn't be a level. Weight in a distant band can pull a mark far out, and the centre too.", "The shares of the highest filled and the lowest empty state are means over any states that are degenerate with them. Those within 0.3 eV can differ, since a flatter band nearby can outweigh that state.", "The d shell of Y is wide enough to take in part of the neighbours' states, so its weight in the filled states can be too high.", "These states are calculated without spin–orbit coupling, which would split In 5p.", "The remaining notes are on the crystal's structure and ground state.", "The gap of an oxide of Zn, Cd, In or tetravalent Sn in r²SCAN is often half the real one."], "caution": "Some of these results are doubtful; see the notes after them.", "values": {"filled_shells": {"Y 4d": {"electrons_per_atom": 1.1, "centre_eV": -2.44, "lower_mark_eV": -4.6, "upper_mark_eV": -0.9}, "In 5s": {"electrons_per_atom": 0.5, "centre_eV": -4.44, "lower_mark_eV": -5.3, "upper_mark_eV": -2.6}, "In 5p": {"electrons_per_atom": 0.7, "centre_eV": -2.64, "lower_mark_eV": -4.2, "upper_mark_eV": -1.0}, "O 2p": {"electrons_per_atom": 5.0, "centre_eV": -1.79, "lower_mark_eV": -4.0, "upper_mark_eV": -0.5}}, "shares_within_0.3_eV_of_the_valence_band_top_percent": {"O 2p": 94, "Y 4d": 1, "In 5p": 1, "the rest": 5}, "shares_within_0.3_eV_of_the_conduction_band_bottom_percent": {"In 5s": 37, "O 2p": 16, "In 5p": 2, "the rest": 44}, "shares_of_the_highest_filled_state_percent": {"O 2p": 95, "the rest": 5}, "shares_of_the_lowest_empty_state_percent": {"In 5s": 39, "O 2p": 12, "the rest": 49}}, "structure": {"cell": {"a": 13.002}, "sites": [["Y", "24c", 0.125, 0, 0.25], ["In", "16a", 0, 0, 0], ["In", "24d", 0.375, 0, 0.25], ["O", "96h", 0.0208, 0.064, 0.6525]], "relaxed_in": "r²SCAN", "starting_structure": "a calculated one from the Alexandria database"}, "ground_state": {"method": "r²SCAN", "program": "our DFT code", "energy_above_hull_meV_per_atom": 105, "magnetic_order": "none"}, "notes_on_the_results": {"notes": ["The rest of the states lies in shells that aren't named, such as most elements' outer s, or in no orbital, as between the atoms. At the conduction-band bottom it is so large that the named shells are a poor description. Most metals' empty p shells aren't projected on, so their neighbours' counts and shares take in part of that weight."]}, "run_times": {"this_property": ["Our DFT code, r²SCAN single point with density of states (80 atoms, 3×3×3 k-mesh, 6×6×6 k-mesh for the density of states): 86 s on 16 vCPUs (AMD EPYC)."]}}